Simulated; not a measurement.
{"formula": "Hf2RhAu", "space_group": "C2/m", "property": "Mössbauer parameters", "of": {"nucleus": "197Au"}, "method": {"name": "r²SCAN", "program": "dft", "known_error": "Those of linear gold(I) were 11 to 38% too small, and those of square-planar gold(III) up to 1.9 mm/s off, most of all where the measured one is near zero."}, "notes": ["Spin–orbit coupling is left out, which can move the gradients at and beside Hf and Au. In our tests it moved some heavy elements' by next to nothing, and Bi's in Bi₂Se₃ by over half.", "The line was fitted to shifts from −1.47 to +2.45 mm/s, so one outside that range may be further off."], "values": {"sites": {"Au": {"isomer_shift_mm_per_s": null, "quadrupole_splitting_mm_per_s": 3.49, "Vzz_1e21_V_per_m2": 32.1, "asymmetry": 0.38, "Vzz_axis": "along b"}}}, "structure": {"cell": {"a": 13.512, "b": 3.315, "c": 8.732, "beta": 129.78}, "sites": [["Hf", "4i", 0.1356, 0, 0.2469], ["Hf", "4i", 0.1489, 0, 0.7859], ["Rh", "4i", 0.4086, 0, 0.0355], ["Au", "4i", 0.4082, 0, 0.5334]], "relaxed_in": "r²SCAN", "starting_structure": "a guess, made by putting other elements into another crystal's structure, and relaxing or resizing it with learned potentials"}, "ground_state": {"method": "r²SCAN", "program": "dft", "energy_above_hull_meV_per_atom": 0, "magnetic_order": "none"}, "notes_on_the_results": {"notes": ["The parameters are for atoms at rest. Velocities are for the γ ray of 77.3 keV. The splitting has the sign of eQVzz, for the ground level's tabulated quadrupole moment Q of +547 mb (Stone, IAEA, INDC(NDS)-0833, 2021).", "At Au the isomer shift comes out as +6.20 mm/s.", "By Löwdin's projections in the DFT code, Au's d orbitals hold 9.48 electrons, and dxy + dx²−y² − (dxz + dyz)/2 − dz² is −0.05, with z along the axis of Vzz. These counts move charge from anions to cations, so they compare only between sites with like neighbours, and to about 0.03 electron. A positive imbalance makes Vzz more positive, but uneven p orbitals, which aren't counted, often outweigh it.", "The isomer shift is against a source in Pt, from the density at the nucleus by a straight line that is fitted to the measured shifts of 12 sites. It misses those by nearly a fifth of their range, so the shift isn't given as a value."]}, "run_times": {"this_property": ["r²SCAN single point with electric field gradients (8 atoms, 3,000 k-points): 59 s on 16 vCPUs (Intel Xeon).", "r²SCAN single point with electric field gradients on a coarser k-mesh as a check (8 atoms, 1,280 k-points): 55 s on 16 vCPUs (Intel Xeon).", "r²SCAN single point (8 atoms, 648 k-points): 27 s on 16 vCPUs (AMD EPYC).", "Together these used 38 vCPU-minutes."]}}